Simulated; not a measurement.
{"formula": "TeSe2O6", "space_group": "R3", "property": "electric field gradients and quadrupole couplings", "method": {"name": "r²SCAN+rVV10", "program": "dft", "known_error": "In our tests on 74 crystals, 83 quadrupole couplings of various elements lay typically 10% from the measured ones, and within 25% four times in five, though small ones can be far off."}, "notes": ["The gradients are for atoms at rest. Vzz is the tensor's principal value of largest size. A coupling is the size of eQVzz/h, for the isotope's tabulated quadrupole moment Q (Stone, IAEA, INDC(NDS)-0833, 2021). A site's number counts its element's sites in the structure's order.", "Spin–orbit coupling is left out, which can move the gradients at and beside Te. In our tests it moved some heavy elements' by next to nothing, and Bi's in Bi₂Se₃ by over half.", "The remaining notes are on the crystal's structure and ground state.", "The gap in r²SCAN+rVV10 is typically 20 to 30% too narrow, by our tests.", "With spin–orbit coupling a gap in r²SCAN+rVV10 is usually too narrow, so it needn't be nearer the real one than the gap without."], "structure": {"cell": {"a": 5.047, "c": 18.81}, "sites": [["Te", "3a", 0, 0, 0], ["Se", "3a", 0, 0, 0.2242], ["Se", "3a", 0, 0, 0.4431], ["O", "9b", 0.0334, 0.6808, 0.9293], ["O", "9b", 0.0342, 0.3524, 0.0712]], "relaxed_in": "r²SCAN+rVV10", "starting_structure": "a calculated one from the Alexandria database"}, "values": {"sites": {"Te": {"Vzz_1e21_V_per_m2": 1.05, "asymmetry": 0.0}, "Se1": {"Vzz_1e21_V_per_m2": -33.6, "asymmetry": 0.0}, "Se2": {"Vzz_1e21_V_per_m2": -33.6, "asymmetry": 0.0}, "O1": {"Vzz_1e21_V_per_m2": 15.2, "asymmetry": 0.36, "Vzz_axis": "towards a neighbouring Se", "isotope": "17O", "quadrupole_coupling_size_MHz": 9.38, "highest_NQR_line_MHz": 2.75}, "O2": {"Vzz_1e21_V_per_m2": 15.2, "asymmetry": 0.34, "Vzz_axis": "towards a neighbouring Se", "isotope": "17O", "quadrupole_coupling_size_MHz": 9.41, "highest_NQR_line_MHz": 2.76}}}, "ground_state": {"method": "r²SCAN+rVV10", "program": "dft", "energy_above_hull_meV_per_atom": 113, "magnetic_order": "none"}, "notes_on_the_results": {"notes": ["By Löwdin's projections, O1's p orbital along the axis of Vzz holds 1.38 electrons, and the two across it 1.79 each on average; O2's p orbital along the axis of Vzz holds 1.37 electrons, and the two across it 1.79 each on average. These counts move charge from anions to cations, so they compare only between sites with like neighbours, and to about 0.03 electron. In our tests such counts followed large changes of a gradient, but not always those of about 10%.", "The remaining notes are on the crystal's structure and ground state.", "Another structure of this formula, one from OQMD in space group P2_1/c, whose strongest bonds, judged by their lengths, form a three-dimensional network, lies 34 meV per atom below the crystal."]}, "run_times": {"this_property": ["r²SCAN+rVV10 single point with electric field gradients (9 atoms, 320 k-points): 23 s on 4 vCPUs (AMD EPYC).", "r²SCAN+rVV10 single point (9 atoms, 320 k-points): 33 s on 4 vCPUs (AMD EPYC).", "Together these used 3.7 vCPU-minutes."]}}